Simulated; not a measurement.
{"formula": "Ag2Au3Zn2", "space_group": "C2/m", "property": "plasma frequency and Fermi velocity", "method": {"name": "r²SCAN", "program": "The DFT code and BoltzTraP2 26.3.1", "known_error": "In our tests on 28 metals, its plasma frequencies missed the measured ones by 13% in the median and were mostly too high, most of all in the magnets Fe and FeSn, at 1.7 and 2.6 times the measured."}, "notes": ["BoltzTraP2 interpolated the bands from 1326 irreducible k-points. The sums over the Fermi surface are at 300 K, without spin–orbit coupling. The plasma frequency is Drude's, unscreened. All electrons are taken to have one mean free path λ, which isn't calculated. Correlations that make electrons heavier are left out."], "structure": {"cell": {"a": 8.929, "b": 4.052, "c": 6.482, "beta": 100.13}, "sites": [["Ag", "4i", 0.4189, 0, 0.2669], ["Au", "2a", 0, 0, 0], ["Au", "4i", 0.1415, 0, 0.4307], ["Zn", "4i", 0.2905, 0, 0.8411]], "relaxed_in": "r²SCAN", "starting_structure": "a calculated one from the Alexandria database"}, "values": {"plasma_frequency_eV": 7.79, "rms_fermi_velocity_1e5_m_per_s": 12.7, "resistivity_times_mean_free_path_1e-16_ohm_m2": 10.5, "lowest_plasma_frequency_eV": 7.15, "highest_plasma_frequency_eV": 8.6, "resistivity_times_mean_free_path_along_best_axis_1e-16_ohm_m2": 8.71, "resistivity_times_mean_free_path_along_worst_axis_1e-16_ohm_m2": 12.4}, "ground_state": {"method": "r²SCAN", "program": "dft", "energy_above_hull_meV_per_atom": 43, "magnetic_order": "none"}, "notes_on_the_results": {"notes": ["The plasma frequency is 8.60 eV at 7° from the normal to the bc plane, 7.54 along b and 7.15 at 7° from c, with a root mean square of 7.79. On their own k-mesh, these sums have 0.24 states per eV and atom at the Fermi level.", "The resistivity times λ is 8.71 × 10⁻¹⁶ Ω m² at 7° from the normal to the bc plane, 11.3 along b and 12.4 at 7° from c, with a harmonic mean of 10.5."]}, "run_times": {"this_property": ["r²SCAN single point with band energies, 5 runs (7 atoms, 400 k-points): from 10 s (bands at 205 k-points) to 20 s (bands at 1,326 k-points) on 16 vCPUs (AMD EPYC), summing to 70 s.", "BoltzTraP2, band interpolation and Boltzmann transport, 3 runs (7 atoms, 5 bands): from 12 s (513 irreducible k-points) to 18 s (1,326 irreducible k-points) on 4 vCPUs (AMD EPYC), summing to 43 s.", "Together these used 22 vCPU-minutes."]}}